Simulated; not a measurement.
{"formula": "BaBi3", "space_group": "Pm-3m", "property": "electron–phonon coupling and superconductivity", "method": {"name": "Harmonic phonons and their coupling to the electrons by linear response in PBEsol, with spin–orbit coupling, and then the isotropic Eliashberg equations, with an assumed μ* of 0.13, the conventional value (arXiv:cond-mat/9604124), which we take at the phonons' root mean square energy", "program": "dft", "known_error": "In our tests on 11 heavy superconductors it gave 0.4 to 3.4 times the measured transition temperatures, and typically 0.8 times."}, "notes": ["The mesh of phonons stands for a supercell 15 Å wide. The electrons' smearing of 0.4 eV, with which the phonons were calculated, can hide a weak charge-density wave. For the sums over the Fermi surface, the phonons and their coupling were interpolated onto a much denser mesh.", "Our own script gets the gap at 0 K, which is Δ and not 2Δ, from the isotropic transition by Mitrović's fit, the coherence length from that gap, and the penetration depth from λ and the plasma energy, as means over directions for a crystal without defects.", "It's in PBEsol since we don't run r²SCAN's linear response with spin–orbit coupling.", "The remaining notes are on the crystal's structure and ground state.", "A real form can lie above another if it is made at high pressure or temperature. DFT can also misrank two forms, as r²SCAN puts rutile above anatase, and hcp Co above bcc."], "caution": "Some of these results are doubtful; see the notes after them.", "values": {"electron_phonon_coupling_lambda": 1.35, "lambda_by_the_element_that_moves": {"Ba": 0.14, "Bi": 1.21}, "three_lowest_branches_share_of_lambda_percent": 57, "most_strongly_coupled_share_of_the_zone_that_gives_half_of_lambda_percent": 44, "superconducting_temperature_K": 4.8, "superconducting_temperature_at_other_mu_star_K": {"0.10": 5.5, "0.16": 4.2}, "superconducting_temperature_anisotropic_K": 4.8, "superconducting_temperature_by_mcmillans_formula_K": 4.7, "superconducting_temperature_by_allen_and_dynes_formula_K": 5.1, "superconducting_gap_meV": 0.87, "gap_spread_percent": 19, "london_penetration_depth_nm": 66, "coherence_length_nm": 69, "sommerfeld_coefficient_with_phonon_enhancement_mJ_per_K2_per_mol_of_formula_units": 13, "states_of_both_spins_at_fermi_level_per_eV_per_atom": 0.58, "plasma_energy_eV": 4.6, "root_mean_square_fermi_speed_1e6_m_per_s": 0.67, "coupling_weighted_logarithmic_mean_phonon_energy_meV": 4.4, "coupling_weighted_root_mean_square_phonon_energy_meV": 5.4, "lambda_times_mean_square_phonon_energy_meV2": 40, "phonon_energy_below_which_half_of_lambda_lies_meV": 4.1, "highest_phonon_energy_meV": 14}, "measured": ["Measured on BaBi3 (P4/mmm): superconducting temperature 5.69 K (zero magnetic field)."], "structure": {"cell": {"a": 5.108}, "sites": [["Ba", "1a", 0, 0, 0], ["Bi", "3c", 0, 0.5, 0.5]], "relaxed_in": "r²SCAN+rVV10", "starting_structure": "a calculated one from the Materials Project"}, "ground_state": {"method": "r²SCAN+rVV10", "program": "dft", "energy_above_hull_meV_per_atom": 47, "magnetic_order": "none"}, "notes_on_the_results": {"notes": ["A separate calculation in r²SCAN, without spin–orbit coupling, found an imaginary harmonic phonon, of 2.3i meV. So the crystal may distort, or its softest phonons may depend much on the method or the meshes, and these values may be well off.", "The values aren't for the structure given, but for the one to which it relaxes again in PBEsol without dispersion forces or spin–orbit coupling, where its volume is 2.8% smaller.", "The anisotropic transition temperature is from equations that let the gap vary over the Fermi surface, and follow the density of states away from the Fermi level. At a quarter of that temperature, the middle 90% of the states at the Fermi level have gaps of 0.79 to 0.96 meV, a spread of 19% of their mean.", "With an eighth of the points on the mesh for the Fermi surface, λ comes out within 1%, and the transition within 0.1 K. The full mesh's density of states is within 3% of the converged one. The phonons' own mesh wasn't refined. The phonons were calculated directly at none of the wavevectors that would double the primitive cell, so an instability there could be missed.", "Its λ is over 1.3, and one so large is often overstated. In our test, three compounds with one got about two to three times the λ that measurements give.", "The remaining notes are on the crystal's structure and ground state.", "Another structure of this formula, one built by analogy with a form of BaSb₃, in space group C2/m, lies 27 meV per atom below the crystal."]}, "run_times": {"this_property": ["PBEsol single point (4 atoms, 5×5×5 k-mesh): 4 s on 4 vCPUs (AMD EPYC).", "PBEsol relaxation, 2 runs (4 atoms, 4 steps): 4 s (250 k-points) and 9 s (13×13×13 k-mesh) on 4 vCPUs (AMD EPYC).", "PBEsol+SOC DFPT electron–phonon coupling with its ground state, Boltzmann resistivity and Eliashberg equations (4 atoms, 6×6×6 k-mesh, 3×3×3 q-mesh, 16×16×16 fine k- and q-mesh): 7.0 min on 60 vCPUs (Intel Xeon).", "Together these used 7.1 vCPU-hours."]}}